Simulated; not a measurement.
{"formula": "Ca3In2P4", "space_group": "Pnnm", "property": "lattice thermal conductivity", "of": {"temperature_K": 300}, "method": {"name": "the phonons' Boltzmann equation with three-phonon, four-phonon and isotope scattering, and wave-like tunnelling between branches, on forces from r²SCAN", "program": "The DFT code, phono3py 4.13 and FourPhonon 1.3, with our own scripts for the force constants", "known_error": "In our test of r²SCAN near 300 K on 44 crystals that are bonded in three dimensions, it lay typically 13% above single crystals' measured values and 50% above polycrystals', and one in ten was off by a factor of 2."}, "notes": ["The crystal is taken as perfectly ordered, and any mixing of its elements on one kind of site, as in a solid solution, would usually lower the conductivity, and greatly if their masses differ widely.", "The conductivity is a mean over directions, for the perfect lattice as it is at 0 K, whether or not that survives to this temperature.", "The force constants were fitted to the forces in 78 randomly displaced supercells, with Born charges found by perturbation theory with r²SCAN.", "The strongest bonds set the cubic forces' share, which says little of a loosely held atom.", "The carriers' medians are weighted by the heat that each mode carries, and that of the free path needn't be the product of the other two. These medians follow whichever modes still carry the heat, so more scattering can raise them.", "The carriers' speed along a direction is only its part that way, and the figures that name no direction are of the mean.", "Branches are counted from the lowest at each wavevector.", "The phonons' mesh has 405 wavevectors, and a listed mode's share of the heat is that of all its equivalent wavevectors together. The modes nearest Γ also stand for the longer waves that the mesh misses, so their shares, and those of the lowest frequencies, depend on the mesh.", "Tunnelling between branches is in the conductivity, and is left out of the shares of the heat and of the medians.", "An element's sites are numbered in the order in which the structure lists them.", "Wavevectors q are in the reciprocal axes of the conventional cell.", "The remaining notes are on the crystal's structure and ground state.", "The gap in r²SCAN is typically 20 to 30% too narrow, by our tests."], "caution": "The crystal's structure or ground state is in some doubt; see the notes after the results.", "structure": {"cell": {"a": 6.523, "b": 15.802, "c": 4.188}, "sites": [["Ca", "2a", 0, 0, 0], ["Ca", "4g", 0.2711, 0.1953, 0], ["In", "4g", 0.1374, 0.4116, 0], ["P", "4g", 0.2363, 0.8283, 0], ["P", "4g", 0.2528, 0.569, 0]], "relaxed_in": "r²SCAN", "starting_structure": "a calculated one from the Alexandria database"}, "values": {"conductivity_W_per_m_K": 1.9, "conductivity_by_axis_W_per_m_K": {"a": 1.5, "b": 1.4, "c": 2.8}, "isotopically_pure_conductivity_W_per_m_K": 1.9, "conductivity_in_100_nm_grains_W_per_m_K": 1.3, "conductivity_by_axis_within_one_100_nm_grain_W_per_m_K": {"a": 0.99, "b": 0.98, "c": 2.0}, "frequency_below_which_heat_is_carried_in_100_nm_grains_cm-1": {"50%": 55, "90%": 216}, "percent_of_heat_by_the_lowest_three_branches_in_100_nm_grains": 47, "lattice_thermal_diffusivity_mm2_per_s": 1.2, "isochoric_heat_capacity_MJ_per_m3_K": 1.6, "heat_carriers": {"median_free_path_nm": 34, "median_speed_km_per_s": 2.8, "median_lifetime_ps": 9.9, "percent_of_heat_capacity_that_carries_half_the_heat": 0.38}, "heat_carriers_along_the_best_direction": {"median_speed_km_per_s": 2.5, "median_lifetime_ps": 8.0, "percent_of_heat_capacity_that_carries_half_the_heat": 0.37}, "heat_carriers_along_the_worst_direction": {"median_speed_km_per_s": 2.5, "median_lifetime_ps": 11, "percent_of_heat_capacity_that_carries_half_the_heat": 0.15}, "frequency_below_which_heat_is_carried_cm-1": {"50%": 44, "90%": 178}, "percent_of_heat_by_frequency_cm-1": {"0 to 25": 23, "25 to 50": 36, "50 to 75": 16, "75 to 100": 5, "100 to 125": 3, "125 to 150": 3, "150 to 175": 3, "175 to 200": 2, "200 to 225": 2, "225 to 250": 1, "over 250": 5}, "percent_of_heat_by_branch": {"1": 21, "2": 25, "3": 13, "4": 7, "5": 9, "6": 1, "7 to 54": 24}, "modes_that_carry_the_most_heat": [{"branch": 2, "at": "q = (1/9, 0, 0)", "equivalent_wavevectors": 2, "frequency_cm-1": 19, "speed_km_per_s": 3.3, "lifetime_ps": 100, "percent_of_heat": 5.4}, {"branch": 1, "at": "q = (0, 0, 1/15)", "equivalent_wavevectors": 2, "frequency_cm-1": 18, "speed_km_per_s": 3.3, "lifetime_ps": 110, "percent_of_heat": 5.2}, {"branch": 3, "at": "q = (0, 0, 1/15)", "equivalent_wavevectors": 2, "frequency_cm-1": 30, "speed_km_per_s": 5.6, "lifetime_ps": 36, "percent_of_heat": 4.8}, {"branch": 5, "at": "q = (0, 1/3, 1/15)", "equivalent_wavevectors": 4, "frequency_cm-1": 49, "speed_km_per_s": 5.1, "lifetime_ps": 14, "percent_of_heat": 3.5}, {"branch": 3, "at": "q = (1/9, 0, 1/15)", "equivalent_wavevectors": 4, "frequency_cm-1": 41, "speed_km_per_s": 5.2, "lifetime_ps": 13, "percent_of_heat": 2.9}, {"branch": 5, "at": "q = (1/9, 1/3, 1/15)", "equivalent_wavevectors": 8, "frequency_cm-1": 55, "speed_km_per_s": 4.6, "lifetime_ps": 8.1, "percent_of_heat": 2.8}, {"branch": 2, "at": "q = (1/9, 0, 1/15)", "equivalent_wavevectors": 4, "frequency_cm-1": 24, "speed_km_per_s": 3.2, "lifetime_ps": 27, "percent_of_heat": 2.2}, {"branch": 2, "at": "q = (0, 0, 1/15)", "equivalent_wavevectors": 2, "frequency_cm-1": 19, "speed_km_per_s": 3.5, "lifetime_ps": 41, "percent_of_heat": 2.2}], "heat_capacity_weighted_anharmonic_linewidth_percent_of_frequency": 3.0, "cubic_forces_at_classical_thermal_displacements_percent_of_harmonic": 19, "four_phonon_percent_of_heat_carrying_phonons_scattering": 14, "tunnelling_percent_of_conductivity": 9}, "ground_state": {"method": "r²SCAN", "program": "dft", "energy_above_hull_meV_per_atom": 0, "magnetic_order": "none"}, "notes_on_the_results": {"notes": ["The conductivity would be 17% higher without four-phonon scattering, and 1% lower in the relaxation-time approximation.", "Our own correction for the longest sound waves, which phono3py's mesh samples poorly, gives 16% of the conductivity.", "The grains' walls are taken to scatter every phonon. The conductivity in grains includes 0.18 W/(m K) of tunnelling, which was calculated again with the walls' scattering added to the modes' widths. The values by axis within one grain include tunnelling.", "Tunnelling isn't calculated again for the mean values without four-phonon scattering and with one isotope of each element, but is held at 0.18 W/(m K).", "By the fitted force constants, the lowest optical mode at Γ is 43 cm⁻¹, moving the atoms mostly along a, with 62% of its kinetic energy on In, 26% on P (15% on P2 and 11% on P1) and 12% on Ca (12% on Ca1); and the lowest mode of the waves that double the cell, at q = (0, 1/2, 0), is 28 cm⁻¹, moving the atoms mostly along a, with 52% of its kinetic energy on In, 25% on P (13% on P2 and 12% on P1) and 23% on Ca (14% on Ca2). Under 40 cm⁻¹ the fit can be off by tens of cm⁻¹, and can hide a weak instability. A mode can be low because its atoms are heavy, so these shares needn't show which atom is held most loosely.", "A separate calculation of its harmonic spectrum, by frozen waves, found no imaginary mode at its own wavevectors.", "The remaining notes are on the crystal's structure and ground state.", "Learned potentials relaxed some other structures of this formula and put them higher, and DFT didn't calculate them, so one may still be lower."]}, "run_times": {"this_property": ["Drawing of randomly displaced supercells: 1 s on 4 vCPUs (AMD EPYC).", "r²SCAN single point, 82 runs: from 7 s (54 atoms, 6 k-points) to 55 s (90 atoms, 12 k-points) on 16 vCPUs (AMD EPYC), summing to 22 min.", "r²SCAN DFPT permittivity and Born charges with their ground state (18 atoms, 48 k-points, 231-point k-mesh for the density and further k-points of its own for the field's response): 2.5 min on 16 vCPUs (AMD EPYC).", "phono3py and FourPhonon, phonon Boltzmann transport with three-phonon scattering and randomly sampled four-phonon processes, after a fit of force constants to given forces (18 atoms, 405 three-phonon q-points): 8.4 min on 16 vCPUs (Intel Xeon).", "Together these used 8.8 vCPU-hours."]}}